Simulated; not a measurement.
{"property": "core-level binding energies and their shifts (XPS)", "surface": "bare RuAl(110)", "species": "C4F6 (hexafluorobutadiene), adsorbed whole. 4 of its C are each bonded to 1 Ru of the surface.", "structure_from": "r²SCAN+rVV10 in our DFT code relaxed it, after a search with a learned potential. It's the lowest structure found in which the adsorbate stays whole, but the search also met a lower product of a reaction. In that functional it lies at -2.75 eV from the clean slab and the free adsorbate.", "series": ["Core levels after adsorption of the fluorocarbons on bare RuAl(110), changing the carbon frame", "Core levels after adsorption of C4F6 on bare silicides and aluminides, changing the compound"], "slab": "The slab was cut from the bulk crystal, with 4 atomic layers. The lowest 2 are held at the bulk's places. Here its cell has 32 Ru, 32 Al, 6 F and 4 C in all, on 1.00 nm², which makes 1.00 of the added species per nm².", "definition": "A binding energy is the energy that takes one electron out of that atom's core shell, with the other electrons relaxed and the nuclei held, as in the main line of an X-ray photoelectron spectrum (XPS). It counts from the Fermi level. For a shift from a gas, the clean face's work function is added. A shift is this line less the other, so that a positive one is a higher binding energy. Its initial-state part is the change in the depth of the shell's Kohn–Sham level without a hole, and its final-state part is the rest, which is negative where the hole is better screened. Satellites, multiplets and vibrations are left out.", "method": "Plane-wave PAW DFT in VASP 6.6.1, in r²SCAN, RPBE and PBEsol, all on that one structure, with a cutoff of 450 eV, real-space projectors, Gaussian smearing of 0.15 eV, a Γ-centred 3×3 mesh, and the Coulomb kernel cut off across the vacuum. The PAW files are Ru, Al_GW, F and C. Each energy is the difference of two self-consistent total energies, with and without the hole (ΔSCF). The hole is spherical and has no spin, and the rest of the core is frozen. The runs have no spin. The electron goes to the Fermi level. Our own classical correction, for a charge and its mirror image with the calculated dipole, takes out the repulsion of the hole's periodic images. Charges are Bader's, from critic2, and count the hole's own. They're only a rough guide to a shift, since a hole makes its atom's basin swell, and the border between two atoms of one element moves easily. So a species' gain of Bader electrons overstates what the hole draws from the slab, most of all where its atom is bonded to the surface. A bond here is a distance within about 0.4 Å of the sum of two covalent radii.", "scale": "The calculation gives only differences, so each functional is made to match one measured line of each element, which no shift depends on: C 1s at 290.84 eV in CH4 gas (as given by Wang and Chong, 2025); F 1s at 694.31 eV in HF gas (as given by Beach, 1985); Ru 3d5/2 at 280 eV from the Fermi level in ruthenium (as given by the X-Ray Data Booklet); Al 2p3/2 at 72.7 eV from the Fermi level in aluminium (as given by Preobrajenski et al., 2021).", "known_errors": "Our lab check was on faces of metals, clean and with atoms or small molecules. r²SCAN missed 19 measured shifts of the substrate's own top atoms by 0.07 eV on average, or 20% of their mean size (RPBE by 0.06 eV and PBEsol by 0.06 eV), and by 0.1 at most, and had the right sign in 15 of the 15 of 0.2 eV or more. It missed 34 binding energies by 0.20 eV on average, or 0.05% (RPBE by 0.26 eV and PBEsol by 0.27 eV), and by 0.7 at most. In a change of those from one species or surface to another it missed by 0.29 eV, or 23% of the changes' mean size. That met our own marks. It had no case like this one, with such a species on this sort of substrate, so these values' errors may be larger. The scale of Ru and Al is set in a metallic crystal, and carries over to other materials less well. On such scales r²SCAN's binding energies of gases were off from measurements by -0.1 to +0.1 eV for Sn, -1.2 to -0.3 eV for Ti, -1.1 to -0.3 eV for Cr, +0.3 to +0.4 eV for Fe and +0.2 to +0.9 eV for Co (at most 0.3%), and no other element was tested. A distance between such a line and another element's has that error too, and shifts between like compounds should be surer. On the molecules by which we chose the PAW files, r²SCAN's shifts differed on average from those of all-electron PySCF, whose whole core relaxes, by 0.05 eV for C (1%; 10 molecules; 0.03 eV in the final-state part alone), 0.03 eV for F (3%; 8 molecules; 0.01 eV in the final-state part alone), 0.34 eV for Ru (5%; 3 molecules; 0.07 eV in the final-state part alone) and 0.15 eV for Al (6%; 6 molecules; 0.09 eV in the final-state part alone). In tests on Al, Cu or Ru, a line moved by 0.02 eV on average and 0.07 at most with the holes twice as far apart, at the same coverage (6 holes, in PBEsol); by 0.01 eV on average and 0.02 at most with a finer k-mesh (6 holes, in PBEsol); by 0.04 eV on average and 0.14 at most with a cutoff of 600 eV and exact projectors (6 holes, in r²SCAN). At the top of a tall species the holes' distance moved one by 0.11 eV. No thicker slab of a metal was tested. No shift of a surface species from a free molecule was checked against measurements, and such a one also has the error of the face's vacuum level. The lines are for this coverage, and include the field of the species in the other cells. In three PBEsol tests outside metals, a quarter of the coverage moved a line by 0.14 to 0.37 eV, or 14 to 27% of the species' change to the vacuum level. A line also depends on its structure: bonds 0.02 Å shorter moved one molecule's Hf 4f by 0.22 eV.", "substrate": {"about": "Its own lines are of a hole in a supercell of 128 atoms of the bulk crystal, at the slab's calculated lattice. The scales' crystals have lattices of their own, so even a pure metal's line can differ a little from the one that sets its scale.", "binding_energy_eV": {"Ru 3d5/2": {"r²SCAN": 278.67, "RPBE": 278.71, "PBEsol": 278.68}, "Al 2p3/2": {"r²SCAN": 71.62, "RPBE": 71.71, "PBEsol": 71.67}}, "clean_face's_work_function_eV": {"r²SCAN": 4.75, "RPBE": 4.58, "PBEsol": 4.8}, "work_function_with_the_species_in_r²SCAN_eV": 5.48}, "lines": [{"line": "C 1s", "atom": "C1", "which_is": "C in C4F6, bonded to 2 F and C, and to Ru of the surface", "atoms_like_it_with_itself": 2, "bond_lengths_ang": {"F": [1.36, 1.37], "C": [1.44], "surface Ru": [2.08]}, "height_over_the_clean_face's_outermost_heavy_atom_ang": 2.2, "binding_energy_eV": {"r²SCAN": 287.68, "RPBE": 287.58, "PBEsol": 287.72}, "shifts": [{"from": "free C4F6's C bonded to 2 F and C", "eV": {"r²SCAN": -3.67, "RPBE": -3.55, "PBEsol": -3.45}, "initial-state_part_in_r²SCAN_eV": -0.73, "final-state_part_in_r²SCAN_eV": -2.94}], "in_r²SCAN": {"bader_charge_without_and_with_the_hole_e": [1.02, 0.14], "species'_gain_of_bader_electrons_with_the_hole": 0.87, "correction_for_the_hole's_images_already_included_eV": -0.01}}, {"line": "F 1s", "atom": "F2", "which_is": "F in C4F6, bonded to C", "atoms_like_it_with_itself": 6, "bond_lengths_ang": {"C": [1.36]}, "height_over_the_clean_face's_outermost_heavy_atom_ang": 2.8, "binding_energy_eV": {"r²SCAN": 685.94, "RPBE": 685.92, "PBEsol": 685.97}, "shifts": [{"from": "free C4F6's F bonded to C (the mean of 6 such atoms, at 694.42 eV in r²SCAN, which lie from 693.71 to 694.79)", "eV": {"r²SCAN": -3.73, "RPBE": -3.72, "PBEsol": -3.64}, "initial-state_part_in_r²SCAN_eV": -1.16, "final-state_part_in_r²SCAN_eV": -2.57}], "in_r²SCAN": {"bader_charge_without_and_with_the_hole_e": [-0.67, 0.03], "species'_gain_of_bader_electrons_with_the_hole": 0.64, "range_of_the_like_atoms'_initial-state_shifts_from_this_one_eV": [-0.1, 0.04], "correction_for_the_hole's_images_already_included_eV": -0.05}}, {"line": "C 1s", "atom": "C3", "which_is": "C in C4F6, bonded to F and 2 C, and to Ru of the surface", "atoms_like_it_with_itself": 2, "bond_lengths_ang": {"F": [1.38], "C": [1.44, 1.46], "surface Ru": [2.15]}, "height_over_the_clean_face's_outermost_heavy_atom_ang": 2.2, "binding_energy_eV": {"r²SCAN": 286.0, "RPBE": 285.97, "PBEsol": 286.12}, "shifts": [{"from": "free C4F6's C bonded to 2 C and F", "eV": {"r²SCAN": -3.42, "RPBE": -3.29, "PBEsol": -3.18}, "initial-state_part_in_r²SCAN_eV": -0.09, "final-state_part_in_r²SCAN_eV": -3.33}], "in_r²SCAN": {"bader_charge_without_and_with_the_hole_e": [0.51, -0.52], "species'_gain_of_bader_electrons_with_the_hole": 0.91, "correction_for_the_hole's_images_already_included_eV": -0.01}}, {"line": "Ru 3d5/2", "atom": "Ru4", "which_is": "surface Ru bonded to 6 Al and 4 Ru, and to 2 C of the species", "atoms_like_it_with_itself": 2, "bond_lengths_ang": {"Al": [2.58, 2.58, 2.61, 2.62, 2.73, 2.74], "Ru": [2.96, 2.98, 3.11, 3.12], "species C": [2.08, 2.15]}, "height_over_the_clean_face's_outermost_heavy_atom_ang": 0.2, "binding_energy_eV": {"r²SCAN": 279.12, "RPBE": 279.13, "PBEsol": 279.09}, "shifts": [{"from": "the substrate's own line", "eV": {"r²SCAN": 0.46, "RPBE": 0.42, "PBEsol": 0.4}, "initial-state_part_in_r²SCAN_eV": 0.35, "final-state_part_in_r²SCAN_eV": 0.11}], "in_r²SCAN": {"bader_charge_without_and_with_the_hole_e": [-1.32, -1.28], "correction_for_the_hole's_images_already_included_eV": 0.0}}], "agreement_of_the_functionals": {"shifts_whose_sign_they_agree_on": 4, "shifts_whose_sign_they_disagree_on": 0, "their_mean_span": "0.15 eV, or 5% of the shifts' mean size"}, "clean_face's_top_atoms'_binding_energies_in_r²SCAN_eV": ["Ru bonded to 6 Al and 4 Ru, 0.0 Å deep: 278.53", "Ru bonded to 8 Al and 6 Ru, 2.1 Å deep: 278.81"], "structure": {"about": "In Å, with z along the outward normal. The atoms with lines are numbered, and the rest of the species and the slab's nearest atoms follow.", "cell_ang": [[11.907, 0.0, 0.0], [-5.954, 8.42, 0.0], [0.0, 0.0, 20.0]], "atoms": ["C1 0.00 0.00 0.00", "F2 -1.07 0.54 0.63", "C3 1.19 0.81 0.01", "Ru4 0.39 0.55 -1.97", "F 4.82 0.55 0.63", "C 3.75 1.09 0.00", "F 3.68 2.39 0.42", "C 2.56 0.28 0.00", "F 2.71 -0.96 0.59", "F 1.05 2.05 0.59", "F 0.07 -1.30 0.42", "Ru 3.37 0.54 -1.97", "Al -1.08 -1.56 -2.21", "Al -1.10 2.65 -2.19", "Al 1.87 2.68 -2.23", "Al 1.88 -1.59 -2.23", "Al 1.87 0.55 -4.26", "Al -1.10 0.55 -4.27", "Al 4.83 2.66 -2.21", "Ru -2.57 0.53 -2.19", "Ru 0.39 2.64 -4.28", "Ru 0.39 -1.56 -4.28", "Ru 6.32 0.56 -2.19", "Al 4.85 -1.56 -2.19", "Ru -2.60 -3.62 -2.21", "Ru 6.35 4.72 -2.21"]}, "run_times": ["the ground state of a slab in VASP, in PBEsol and then RPBE and then r²SCAN (74 atoms): 877 s on 16 vCPUs (AMD EPYC).", "a core hole of a slab in VASP, in PBEsol and then RPBE and then r²SCAN, 4 runs (74 atoms): 715 to 1,267 s each on 16 vCPUs (AMD EPYC, Intel Xeon)."]}